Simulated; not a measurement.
{"formula": "CuGaSiSe4", "space_group": "I-4", "property": "lattice thermal conductivity", "of": {"temperature_K": 300}, "method": {"name": "the phonons' Boltzmann equation with three-phonon, four-phonon and isotope scattering, and wave-like tunnelling between branches, on forces from r²SCAN", "program": "The DFT code, phono3py 4.13 and FourPhonon 1.3, with our own scripts for the force constants", "known_error": "In our test of r²SCAN near 300 K on 44 crystals that are bonded in three dimensions, it lay typically 13% above single crystals' measured values and 50% above polycrystals', and one in ten was off by a factor of 2."}, "notes": ["The crystal is taken as perfectly ordered, and any mixing of its elements on one kind of site, as in a solid solution, would usually lower the conductivity, and greatly if their masses differ widely.", "The conductivity is a mean over directions, for the perfect lattice as it is at 0 K, whether or not that survives to this temperature.", "The force constants were fitted to the forces in 206 randomly displaced supercells, with Born charges found by perturbation theory with r²SCAN.", "The strongest bonds set the cubic forces' share, which says little of a loosely held atom.", "The carriers' medians are weighted by the heat that each mode carries, and that of the free path needn't be the product of the other two. These medians follow whichever modes still carry the heat, so more scattering can raise them.", "Branches are counted from the lowest at each wavevector.", "The phonons' mesh has 1,694 wavevectors, and a listed mode's share of the heat is that of all its equivalent wavevectors together. The modes nearest Γ also stand for the longer waves that the mesh misses, so their shares, and those of the lowest frequencies, depend on the mesh.", "Tunnelling between branches is in the conductivity, and is left out of the shares of the heat and of the medians.", "The grains' walls are taken to scatter every phonon. The values by axis within one grain include tunnelling.", "Wavevectors q are in the reciprocal axes of the conventional cell.", "The remaining notes are on the crystal's structure and ground state.", "r²SCAN puts Cu's and Ag's filled d levels too high, so such a compound's gap is typically 0.6 to 1.1 eV too narrow, and can close."], "values": {"conductivity_W_per_m_K": 7.2, "conductivity_by_axis_W_per_m_K": {"a": 6.3, "b": 6.3, "c": 8.9}, "isotopically_pure_conductivity_W_per_m_K": 7.3, "conductivity_in_100_nm_grains_W_per_m_K": 3.3, "conductivity_by_axis_within_one_100_nm_grain_W_per_m_K": {"a": 2.9, "b": 2.9, "c": 4.1}, "frequency_below_which_heat_is_carried_in_100_nm_grains_cm-1": {"50%": 47, "90%": 79}, "percent_of_heat_by_the_lowest_three_branches_in_100_nm_grains": 88, "lattice_thermal_diffusivity_mm2_per_s": 4.4, "isochoric_heat_capacity_MJ_per_m3_K": 1.64, "heat_carriers": {"median_free_path_nm": 120, "median_speed_km_per_s": 2.2, "median_lifetime_ps": 49, "percent_of_heat_capacity_that_carries_half_the_heat": 0.88}, "frequency_below_which_heat_is_carried_cm-1": {"50%": 37, "90%": 59}, "percent_of_heat_by_frequency_cm-1": {"0 to 20": 17, "20 to 30": 19, "30 to 40": 19, "40 to 50": 18, "50 to 60": 17, "60 to 70": 4, "70 to 80": 1, "over 80": 5}, "percent_of_heat_by_branch": {"1": 42, "2": 30, "3": 21, "4": 1, "5": 1, "6": 1, "7 to 21": 3}, "modes_that_carry_the_most_heat": [{"branch": 3, "at": "q = (1/11, 0, 1/7)", "equivalent_wavevectors": 8, "frequency_cm-1": 31, "speed_km_per_s": 4.2, "lifetime_ps": 66, "percent_of_heat": 3.1}, {"branch": 1, "at": "q = (1/11, 0, 1/7)", "equivalent_wavevectors": 8, "frequency_cm-1": 13, "speed_km_per_s": 1.8, "lifetime_ps": 330, "percent_of_heat": 3.0}, {"branch": 3, "at": "q = (1/11, 0, 0)", "equivalent_wavevectors": 4, "frequency_cm-1": 20, "speed_km_per_s": 3.6, "lifetime_ps": 120, "percent_of_heat": 2.6}, {"branch": 1, "at": "q = (1/11, 0, 0)", "equivalent_wavevectors": 4, "frequency_cm-1": 12, "speed_km_per_s": 2.3, "lifetime_ps": 270, "percent_of_heat": 2.4}, {"branch": 3, "at": "q = (0, 0, 1/7)", "equivalent_wavevectors": 2, "frequency_cm-1": 18, "speed_km_per_s": 3.8, "lifetime_ps": 240, "percent_of_heat": 2.3}, {"branch": 2, "at": "q = (1/11, 0, 1/7)", "equivalent_wavevectors": 8, "frequency_cm-1": 19, "speed_km_per_s": 2.7, "lifetime_ps": 110, "percent_of_heat": 2.2}, {"branch": 2, "at": "q = (1/11, 0, 0)", "equivalent_wavevectors": 4, "frequency_cm-1": 15, "speed_km_per_s": 2.8, "lifetime_ps": 170, "percent_of_heat": 2.2}, {"branch": 1, "at": "q = (1/11, 1/11, 1/7)", "equivalent_wavevectors": 8, "frequency_cm-1": 18, "speed_km_per_s": 2.3, "lifetime_ps": 160, "percent_of_heat": 2.0}], "heat_capacity_weighted_anharmonic_linewidth_percent_of_frequency": 1.4, "cubic_forces_at_classical_thermal_displacements_percent_of_harmonic": 18, "four_phonon_percent_of_heat_carrying_phonons_scattering": 10, "tunnelling_percent_of_conductivity": 1}, "structure": {"cell": {"a": 5.63, "c": 10.279}, "sites": [["Cu", "2a", 0, 0, 0], ["Ga", "2b", 0, 0, 0.5], ["Si", "2c", 0, 0.5, 0.25], ["Se", "8g", 0.2454, 0.2527, 0.1344]], "relaxed_in": "r²SCAN", "starting_structure": "a calculated one, made by putting other elements into a structure from the Materials Project or the Crystallography Open Database and relaxing it with the learned potential PET-OMat"}, "ground_state": {"method": "r²SCAN", "program": "dft", "energy_above_hull_meV_per_atom": 8, "magnetic_order": "none"}, "notes_on_the_results": {"notes": ["The conductivity would be 12% higher without four-phonon scattering, and 1% lower in the relaxation-time approximation.", "Our own correction for the longest sound waves, which phono3py's mesh samples poorly, gives 11% of the conductivity.", "By the fitted force constants, the lowest optical mode at Γ is 74 cm⁻¹, with 63% of its kinetic energy on Se and 31% on Cu; and the lowest mode of the waves that double the cell, at q = (1/2, 0, 1/2), is 51 cm⁻¹, with 62% of its kinetic energy on Se, 16% on Cu and 15% on Ga. A mode can be low because its atoms are heavy, so these shares needn't show which atom is held most loosely.", "A separate calculation of its harmonic spectrum, by frozen waves, found no imaginary mode at its own wavevectors."]}, "run_times": {"this_property": ["Drawing of randomly displaced supercells: 2 s on 4 vCPUs (AMD EPYC).", "r²SCAN single point, 180 runs: from 16 s (21 atoms, 12 k-points) to 46 s (28 atoms, 12 k-points) on 4 vCPUs, summing to 95 min.", "r²SCAN single point, 30 runs: from 9 s to 20 s (both of those: 35 atoms, 12 k-points) on 16 vCPUs, summing to 7.5 min.", "r²SCAN DFPT permittivity and Born charges with their ground state (7 atoms, 5×5×5 k-mesh, further k-points of its own for the field's response): 24 s on 16 vCPUs (AMD EPYC).", "phono3py and FourPhonon, phonon Boltzmann transport with three-phonon scattering and randomly sampled four-phonon processes, after a fit of force constants to given forces (7 atoms, 1,694 three-phonon q-points): 5.7 min on 16 vCPUs (AMD EPYC).", "Together these used 10 vCPU-hours."]}}